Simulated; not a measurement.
{"formula": "C10H15N3O8", "space_group": "P1", "property": "relaxed structure and formation energy", "method": {"name": "r²SCAN+rVV10", "program": "dft", "known_error": "On molecular and organic crystals with hydrogen in our tests, none with a Hubbard U, it put 14 formation energies 0.1 eV per atom below their measured enthalpies, and made volumes 5% too small, on average. Its competing phases and elements may have used any of our builds. Put on one zero, their energies agreed within 0.13 meV per atom in nine of ten, but about one magnetic run in fifty ended in another state."}, "notes": ["The hull is built from a list of measured and predicted phases of these elements, in the same method. Most of those were relaxed by a learned potential and then loosely by DFT, which in a few left the potential's cell as it was.", "The formation energy leaves out zero-point energy, which matters with so much hydrogen, and in our tests those of compounds rich in N–H bonds lay 0.06 to 0.19 eV per atom below their measured enthalpies.", "The cohesive energy is relative to free atoms, and not to free molecules.", "An organic compound can lie far above the hull and still keep, since its bonds change only over high barriers.", "The groups are judged by their atoms' distances, and leave out bonds to metals.", "A label such as C1 counts that element's sites, in the structure's order.", "The formation energy is relative to graphite, H₂ molecules, O₂ molecules and N₂ molecules.", "Our list of phases has no other structure of this formula, so none was compared.", "In a crystal of molecules, the gap in r²SCAN+rVV10 was typically 35 to 45% narrower than by G₀W₀ in our tests."], "structure": {"cell": {"a": 5.199, "b": 7.636, "c": 8.178, "alpha": 71.05, "beta": 76.94, "gamma": 80.51}, "sites": [["C", "1a", 0, 0, 0], ["C", "1a", 0.0265, 0.0727, 0.1501], ["C", "1a", 0.5199, 0.4144, 0.2788], ["C", "1a", 0.5498, 0.1104, 0.333], ["C", "1a", 0.7328, 0.3396, 0.6309], ["C", "1a", 0.7794, 0.1713, 0.2237], ["C", "1a", 0.7991, 0.5409, 0.5776], ["C", "1a", 0.8457, 0.5731, 0.7451], ["C", "1a", 0.8764, 0.815, 0.0774], ["C", "1a", 0.9456, 0.7633, 0.6931], ["H", "1a", 0.0984, 0.9558, 0.2541], ["H", "1a", 0.1791, 0.1695, 0.0983], ["H", "1a", 0.2019, 0.4385, 0.765], ["H", "1a", 0.2072, 0.2642, 0.4451], ["H", "1a", 0.2663, 0.9039, 0.8079], ["H", "1a", 0.3486, 0.0989, 0.8276], ["H", "1a", 0.4, 0.8972, 0.9794], ["H", "1a", 0.4517, 0.5562, 0.2756], ["H", "1a", 0.4877, 0.9726, 0.3921], ["H", "1a", 0.6251, 0.6331, 0.5359], ["H", "1a", 0.6542, 0.5729, 0.8346], ["H", "1a", 0.8235, 1.0296, 0.6306], ["H", "1a", 0.8896, 0.4544, 0.1219], ["H", "1a", 0.8795, 0.1023, 0.9135], ["H", "1a", 0.9983, 0.5945, 0.3326], ["O", "1a", 0.0201, 0.4324, 0.8319], ["O", "1a", 0.0355, 0.6688, 0.0993], ["O", "1a", 0.0317, 0.5775, 0.4502], ["O", "1a", 0.1802, 0.784, 0.6729], ["O", "1a", 0.516, 0.3019, 0.731], ["O", "1a", 0.6291, 0.8231, 0.1219], ["O", "1a", 0.7541, 0.8993, 0.6714], ["O", "1a", 0.9035, 0.2226, 0.5753], ["N", "1a", 0.2694, 0.9732, 0.8966], ["N", "1a", 0.3931, 0.2637, 0.3644], ["N", "1a", 0.7523, 0.3613, 0.1924]], "relaxed_in": "r²SCAN+rVV10", "before_relaxation": {"source": "a measured one from the Crystallography Open Database", "space_group": "P1", "cell": {"a": 5.371, "b": 7.637, "c": 8.46, "alpha": 72.03, "beta": 73.87, "gamma": 81.14}, "sites": [["C", "1a", 0, 0, 0], ["C", "1a", 0.0164, 0.0782, 0.144], ["C", "1a", 0.5078, 0.4126, 0.2764], ["C", "1a", 0.5402, 0.1115, 0.3281], ["C", "1a", 0.722, 0.3376, 0.6333], ["C", "1a", 0.7679, 0.1737, 0.22], ["C", "1a", 0.7916, 0.5388, 0.5819], ["C", "1a", 0.8327, 0.5756, 0.7414], ["C", "1a", 0.8716, 0.816, 0.0753], ["C", "1a", 0.9315, 0.7672, 0.6879], ["H", "1a", 0.0685, 0.9779, 0.2343], ["H", "1a", 0.1506, 0.1649, 0.0986], ["H", "1a", 0.1515, 0.4541, 0.7644], ["H", "1a", 0.2274, 0.2597, 0.4248], ["H", "1a", 0.2668, 0.9117, 0.8224], ["H", "1a", 0.3378, 0.0773, 0.8443], ["H", "1a", 0.3663, 0.9, 0.9688], ["H", "1a", 0.4438, 0.5326, 0.2775], ["H", "1a", 0.4987, 0.9891, 0.3721], ["H", "1a", 0.6476, 0.6218, 0.5446], ["H", "1a", 0.6637, 0.576, 0.824], ["H", "1a", 0.8084, 0.999, 0.6296], ["H", "1a", 0.8573, 0.4369, 0.1253], ["H", "1a", 0.8995, 0.0888, 0.9257], ["H", "1a", 0.9917, 0.5954, 0.358], ["O", "1a", 0.0013, 0.4386, 0.8205], ["O", "1a", 0.0197, 0.6736, 0.1121], ["O", "1a", 0.0228, 0.5761, 0.4517], ["O", "1a", 0.1544, 0.7907, 0.6777], ["O", "1a", 0.5077, 0.3011, 0.7333], ["O", "1a", 0.632, 0.8223, 0.1011], ["O", "1a", 0.7502, 0.8982, 0.6543], ["O", "1a", 0.8881, 0.2235, 0.5714], ["N", "1a", 0.2699, 0.9691, 0.8987], ["N", "1a", 0.3827, 0.2625, 0.3603], ["N", "1a", 0.7409, 0.3626, 0.19]]}}, "values": {"formation_energy_eV_per_atom": -0.578, "energy_above_hull_meV_per_atom": 161, "cohesive_energy_eV_per_atom": 4.73, "band_gap_eV": 4.68, "gap_is_direct": true, "least_direct_gap_eV": 4.68, "density_g_per_cm3": 1.7, "volume_Å3_per_atom": 8.27, "magnetic_order": "none", "covalent_groups_of_non_metals_per_formula_unit": {"C6H10N3O2": 1, "C4H5O6": 1}, "dimensions_of_bonding": 0, "is_polar": true, "nearest_neighbours_Å": {"H–O": 0.98, "H–N": 1.03, "C–H": 1.08, "C–O": 1.22, "C–C": 1.37}, "neighbours": {"C1": "1 H at 1.09 Å, 1 N at 1.48 Å and 2 C at 1.53 and 1.54 Å", "C2": "2 H at 1.09 and 1.10 Å (107° apart) and 2 C at 1.49 and 1.54 Å (C–C–C 114°)", "C3": "1 H at 1.08 Å and 2 N at 1.33 Å (N–C–N 108°)", "C4": "1 H at 1.08 Å, 1 C at 1.37 Å and 1 N at 1.37 Å (C–C–N 107°)", "C5, C9 and C10": "2 O at 1.22 to 1.31 Å (125 to 126° apart) and 1 C at 1.52 to 1.53 Å", "C6": "2 C at 1.37 and 1.49 Å and 1 N at 1.38 Å", "C7 and C8": "1 H at 1.09 to 1.10 Å, 1 O at 1.40 to 1.41 Å and 2 C at 1.52 to 1.54 Å", "H1, H2, H8, H9, H10, H11 and H14": "1 C at 1.08 to 1.10 Å", "H3 and H15": "1 O at 0.98 Å, facing 1 O at 1.78 to 1.80 Å (O–H···O 143 to 160°)", "H4": "1 N at 1.04 Å, facing 1 O at 1.71 Å (N–H···O 169°)", "H5, H6, H7 and H13": "1 N at 1.03 to 1.04 Å, facing 1 O at 1.75 to 1.86 Å (N–H···O 148 to 172°)", "H12": "1 O at 1.04 Å, facing 1 O at 1.49 Å (O–H···O 176°)", "O1, O3 and O7": "1 H at 0.98 to 1.04 Å and 1 C at 1.31 to 1.41 Å", "O2, O4, O5, O6 and O8": "1 C at 1.22 to 1.27 Å", "N1": "3 H (1 at 1.03 and 2 at 1.04 Å) and 1 C at 1.48 Å", "N2 and N3": "1 H at 1.03 to 1.04 Å and 2 C at 1.33 to 1.38 Å (C–N–C 109 to 110°)"}, "lowest_mixture_of_other_formulas": [{"formula": "(NH4)4(CO3)(HCO3)2·H2O", "space_group": "Fmm2", "share_of_atoms": 0.514, "formation_energy_eV_per_atom": -0.915, "structure_is_from": "the Materials Project"}, {"formula": "NH4HCO3", "space_group": "Pccn", "share_of_atoms": 0.278, "formation_energy_eV_per_atom": -0.965, "structure_is_from": "the Materials Project"}, {"formula": "C", "share_of_atoms": 0.208}], "energy_above_that_mixture_meV_per_atom": 161}, "measured": ["Measured at 291 K: a = 5.371 Å, b = 7.637 Å, c = 8.460 Å, α = 72.03°, β = 73.87° and γ = 81.14° (Johnson and Feeder, Acta Crystallographica E, 2004; COD 2204154). The relaxed volume is 5.9% smaller. In the measured cell, the relaxed fractional coordinates put every atom but H within 0.16 Å of its measured place, and every H within 0.25 Å. A measured place of H is often rough, above all where it was found with X-rays, which hardly see H and put it too near the atom that it is bonded to.", "Measured: volume 8.78 Å³/atom (291 K, diffraction)."], "notes_on_the_results": {"notes": ["DFT reaches this structure both by itself and after a learned potential has taken the relaxation's first steps. No distortion of lower symmetry was looked for, except any that an order of spins or orbitals brings, so the crystal may be unstable against one.", "Its volume ends 6% smaller than in the measured structure from which it began. The calculation leaves out thermal and zero-point expansion.", "The strongest bonds, judged by their lengths, form separate C₆H₁₀O₂N₃ and C₄H₅O₆ groups, and the shortest contact between those is H–O at 1.49 Å. That joins two of one kind of part, and not parts of different kinds. Between atoms other than H it is O–O at 2.53 Å.", "No moments survive from a start with parallel spins.", "The band gap is direct, at the zone-boundary point k = (0.5, 0.5, 0.5). Here k is in the reciprocal axes of the conventional cell."]}, "run_times": {"relaxation_and_ground_state": ["The learned potential PET-MAD, first guess at the structure, which DFT may not use (36 atoms): 47 s on 4 vCPUs (AMD EPYC).", "r²SCAN+rVV10 single point, 2 runs (36 atoms, 36 k-points, spin-polarised): 14 to 15 s each on 16 vCPUs (AMD EPYC).", "r²SCAN+rVV10 relaxation, 5 runs (36 atoms): from 8 s (24 k-points, 2 steps) to 29 s (36 k-points, 14 steps) on 16 vCPUs (AMD EPYC), summing to 90 s.", "r²SCAN+rVV10 single point with band energies, 2 runs (36 atoms, 36 k-points): 11 s (bands at 7 k-points) and 27 s (bands at 102 k-points) on 16 vCPUs (AMD EPYC).", "Together these used 45 vCPU-minutes."]}}